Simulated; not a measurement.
{"formula": "AgAuO2", "space_group": "P2_1/c", "property": "Mössbauer parameters", "of": {"nucleus": "197Au"}, "method": {"name": "r²SCAN", "program": "our DFT code", "known_error": "Those of linear gold(I) were 11 to 38% too small, and those of square-planar gold(III) up to 1.9 mm/s off, most of all where the measured one is near zero."}, "notes": ["Spin–orbit coupling is left out, which can move the gradients at and beside Au. In our tests it moved some heavy elements' by next to nothing, and Bi's in Bi₂Se₃ by over half.", "The remaining notes are on the crystal's structure and ground state.", "r²SCAN puts Cu's and Ag's filled d levels too high, so such a compound's gap is typically 0.8 to 1.5 eV too narrow, and can close."], "caution": "The crystal's structure or ground state is in some doubt; see the notes after the results.", "structure": {"cell": {"a": 5.663, "b": 3.852, "c": 5.478, "beta": 104.6}, "sites": [["Ag", "2a", 0, 0, 0], ["Au", "2d", 0.5, 0, 0.5], ["O", "4e", 0.3021, 0.2062, 0.7202]], "relaxed_in": "r²SCAN", "starting_structure": "a calculated one from the Materials Project"}, "values": {"sites": {"Au": {"isomer_shift_mm_per_s": null, "quadrupole_splitting_mm_per_s": 1.54, "Vzz_1e21_V_per_m2": 14.4, "asymmetry": 0.2, "Vzz_axis": "at 81° to its shortest bond (to O)"}}}, "ground_state": {"method": "r²SCAN", "program": "our DFT code", "energy_above_hull_meV_per_atom": 0, "magnetic_order": "none"}, "notes_on_the_results": {"notes": ["The parameters are for atoms at rest. Velocities are for the γ ray of 77.3 keV. The splitting has the sign of eQVzz, for the ground level's tabulated quadrupole moment Q of +547 mb (Stone, IAEA, INDC(NDS)-0833, 2021).", "At Au the isomer shift comes out as +1.18 mm/s.", "By Löwdin's projections in our DFT code, Au's d orbitals hold 9.01 electrons, and dxy + dx²−y² − (dxz + dyz)/2 − dz² is −0.63, with z along the axis of Vzz. These counts move charge from anions to cations, so they compare only between sites with like neighbours, and to about 0.03 electron. A positive imbalance makes Vzz more positive, but uneven p orbitals, which aren't counted, often outweigh it.", "The isomer shift is against a source in Pt, from the density at the nucleus by a straight line that is fitted to the measured shifts of 12 sites. It misses those by nearly a fifth of their range, so the shift isn't given as a value.", "The remaining notes are on the crystal's structure and ground state.", "Only estimates put some other structures of this formula higher, so one may still be lower. They rest partly on a stored DFT result in VASP's r²SCAN, shifted by a fit to the scale of our DFT code's r²SCAN, and partly on a structure that a learned potential relaxed, and DFT didn't."]}, "run_times": {"this_property": ["Our DFT code, r²SCAN single point with electric field gradients (8 atoms, 336 k-points): 18 s on 4 vCPUs (Intel Xeon).", "Our DFT code, r²SCAN single point (8 atoms, 336 k-points): 18 s on 4 vCPUs (AMD EPYC).", "Together these used 2.4 vCPU-minutes."]}}